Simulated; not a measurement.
{"formula": "Ta3CrAl2C2", "space_group": "P3m1", "property": "orbital make-up of the electronic states", "method": {"name": "r²SCAN, with Löwdin's projections of the states", "program": "our DFT code", "known_error": "In our tests on 61 crystals, our DFT code and VASP agreed within 0.05 eV on a centre and 1 point on a share nine times in ten, but another choice of orbitals often changes a share by 10 to 60% of itself, and typically moves a centre by 0.1 eV, or by 0.3 for an early metal's d and 0.7 for a metal's p."}, "notes": ["Our DFT code projects the states on free atoms' orbitals, made orthogonal by Löwdin's method, and our own script averages over energy, so counts and shares are approximate.", "A shell's centre is the mean energy of the middle 80% of its filled states, over all its element's atoms, and its marks are the means around their 10% and 90% points. Its count includes its share of the bonds, so a formally empty shell has one too.", "Energies are from the Fermi level, and states are counted down to −17 eV. A shell may have gaps between its marks, so its centre is a mean and needn't be a level. Weight in a distant band can pull a mark far out, and the centre too.", "Densities of states are of both spins, and are converged to about 5%, except beside narrow peaks and in dips. Those at the Fermi level are averaged over about 0.1 eV, so beside a steep edge they take in its tail.", "The rest of the states lies in shells that aren't named, such as most elements' outer s, or in no orbital, as between the atoms. Most metals' empty p shells aren't projected on, so their neighbours' counts and shares take in part of that weight.", "These states are calculated without spin–orbit coupling, which would split Ta 5d.", "The remaining notes are on the crystal's structure and ground state.", "r²SCAN puts the magnetic metals Cr, Fe and Co too low in energy beside many of their compounds, so one that has been made can seem unstable, most of all where that element is among its competing phases.", "r²SCAN can give a metal moments that are too large, or that the real one lacks, and can choose the wrong order."], "caution": "The crystal's structure or ground state is in some doubt; see the notes after the results.", "values": {"filled_shells": {"Ta 5d": {"electrons_per_atom": 3.9, "centre_eV": -3.5, "lower_mark_eV": -8.3, "upper_mark_eV": -0.8}, "Cr 3d": {"electrons_per_atom": 5.0, "centre_eV": -2.45, "lower_mark_eV": -5.9, "upper_mark_eV": -0.5}, "Al 3p": {"electrons_per_atom": 2.2, "centre_eV": -3.4, "lower_mark_eV": -7.3, "upper_mark_eV": -1.3}, "C 2p": {"electrons_per_atom": 3.3, "centre_eV": -5.01, "lower_mark_eV": -6.9, "upper_mark_eV": -3.0}}, "states_at_the_fermi_level_per_eV_per_atom": 0.33, "mean_states_per_eV_per_atom_in_ranges_from_the_fermi_level": {"−1.5 to 0 eV": 0.4, "−0.3 to 0 eV": 0.35, "0 to 0.3 eV": 0.37, "0 to 1.5 eV": 0.44}, "shares_at_the_fermi_level_percent": {"Ta 5d": 57, "Cr 3d": 25, "Al 3p": 9, "C 2p": 5, "the rest": 4}, "states_at_the_fermi_level_per_eV_per_atom_of_its_element": {"Ta 5d": 0.51, "Cr 3d": 0.67, "Al 3p": 0.12, "C 2p": 0.063}}, "structure": {"cell": {"a": 3.053, "c": 13.705}, "sites": [["Ta", "1a", 0, 0, 0], ["Ta", "1a", 0, 0, 0.3268], ["Ta", "1b", "1/3", "2/3", 0.5109], ["Cr", "1b", "1/3", "2/3", 0.8334], ["Al", "1a", 0, 0, 0.6755], ["Al", "1b", "1/3", "2/3", 0.1629], ["C", "1c", "2/3", "1/3", 0.4193], ["C", "1c", "2/3", "1/3", 0.9034]], "relaxed_in": "r²SCAN", "starting_structure": "a calculated one from the Open Quantum Materials Database"}, "ground_state": {"method": "r²SCAN", "program": "our DFT code", "energy_above_hull_meV_per_atom": 99, "magnetic_order": "ferromagnetic", "kind_of_order_is_decided_in_this_method": false}, "notes_on_the_results": {"notes": ["Within 1.5 eV of the Fermi level the density of states, per eV and atom and averaged over about 0.1 eV, is highest (0.75) at +1.35 eV. Within 1.5 eV of the Fermi level it is lowest (0.31) at −0.10 eV.", "The remaining notes are on the crystal's structure and ground state.", "The magnetic order is undecided, since the lowest states are too close to rank with confidence."]}, "run_times": {"this_property": ["Our DFT code, r²SCAN single point with density of states (8 atoms, 507 k-points, 3,125-point k-mesh for the density of states, spin-polarised): 46 s on 16 vCPUs (AMD EPYC)."]}}